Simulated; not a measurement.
{"formula": "Sc2GeO5", "space_group": "C2/c", "property": "Seebeck coefficient against doping and temperature", "of": {"carriers": "electrons"}, "method": {"name": "Boltzmann equation at a constant relaxation time, on HSE06's bands with spin–orbit coupling, as our own script fitted them to its levels and r²SCAN's", "program": "The DFT code and BoltzTraP2 26.3.1", "known_error": "In our only tests with gaps over 1 eV in r²SCAN, on three oxides and TiCoSb, whose gaps reach 2.2 eV, it fell short of all 14 measured coefficients, typically by a third. Our checks add no k-points between the lines that a note describes, so a value can occasionally be off by several times what they show, above all where many bands cross near an edge, as in a supercell."}, "notes": ["Each mass is that of one parabolic band with as many electrons and the same conductivity or Seebeck coefficient.", "The values without an axis are for grains of all orientations side by side. In so low a symmetry the axes are the conductivity's principal ones, which are found anew at each doping and temperature.", "While one sign of carrier conducts, the coefficient depends on how the relaxation time changes with energy, and not on its length. The second set of values has scattering in proportion to the density of states, which in doped crystals missed measurements by more, nearly always falling short, and sometimes had the wrong sign.", "The highest power factor is sought among the dopings of 10¹⁷ to 10²¹ per cm³ that give the coefficient the carriers' own sign, and leave the Fermi level within 0.5 eV of the gap.", "Doping only moves the Fermi level in the static crystal's bands, which is crude at 10²¹ per cm³. Phonon drag and polarons are left out, and whether the crystal can be so doped or so heated isn't calculated.", "The remaining notes are on the crystal's structure and ground state.", "The gap in r²SCAN is typically 20 to 30% too narrow, by our tests."], "caution": "The crystal's structure or ground state is in some doubt; see the notes after the results.", "structure": {"cell": {"a": 10.918, "b": 10.491, "c": 10.655, "beta": 93.48}, "sites": [["Sc", "8f", 0.0113, 0.1405, 0.4299], ["Sc", "8f", 0.1548, 0.3512, 0.9382], ["Sc", "8f", 0.1767, 0.3152, 0.2454], ["Ge", "4e", 0, 0.8564, 0.25], ["Ge", "8f", 0.1674, 0.3938, 0.544], ["O", "4e", 0, 0.237, 0.25], ["O", "8f", 0.0128, 0.0482, 0.6149], ["O", "8f", 0.0319, 0.3065, 0.5466], ["O", "8f", 0.1366, 0.2305, 0.7805], ["O", "8f", 0.1537, 0.4557, 0.1135], ["O", "8f", 0.1663, 0.2026, 0.075], ["O", "8f", 0.1761, 0.4536, 0.3881], ["O", "8f", 0.1971, 0.1775, 0.3962]], "relaxed_in": "r²SCAN", "starting_structure": "a calculated one from the Materials Project"}, "values": {"net_doping_per_cm3": [1e+18, 1e+19, 1e+20, 1e+21], "seebeck_coefficient_microvolt_per_K": {"300 K": [-451, -258, -99, -29], "600 K": [-552, -356, -175, -55], "900 K": [-622, -425, -236, -86]}, "seebeck_coefficient_with_scattering_by_density_of_states_microvolt_per_K": {"300 K": [-400, -207, -53, 43], "600 K": [-485, -289, -105, 39], "900 K": [-546, -349, -157, 9]}, "seebeck_coefficient_by_axis_microvolt_per_K": {"best conducting": {"300 K": [-457, -263, -106, -25], "600 K": [-560, -364, -182, -53], "900 K": [-628, -430, -240, -84]}, "second": {"300 K": [-445, -251, -87, -55], "600 K": [-530, -333, -146, -79], "900 K": [-644, -447, -260, -109]}, "third": {"300 K": [-450, -256, -100, 15], "600 K": [-564, -368, -193, -9], "900 K": [-590, -392, -200, -48]}}, "conductivity_over_relaxation_time_1e18_per_ohm_m_s": {"300 K": [0.038, 0.37, 3.3, 16], "600 K": [0.031, 0.3, 2.7, 13], "900 K": [0.021, 0.21, 1.9, 11]}, "conductivity_over_relaxation_time_by_axis_1e18_per_ohm_m_s": {"best conducting": {"300 K": [0.051, 0.5, 4.8, 25], "600 K": [0.044, 0.43, 4.0, 21], "900 K": [0.031, 0.31, 2.9, 16]}, "second": {"300 K": [0.036, 0.36, 3.0, 16], "600 K": [0.027, 0.26, 2.2, 13], "900 K": [0.016, 0.16, 1.5, 10]}, "third": {"300 K": [0.026, 0.26, 2.2, 6.6], "600 K": [0.022, 0.22, 2.0, 6.2], "900 K": [0.016, 0.16, 1.4, 5.4]}}, "fermi_level_above_the_conduction_band_bottom_eV": {"300 K": [-0.07, -0.01, 0.09, 0.29], "600 K": [-0.21, -0.08, 0.06, 0.26], "900 K": [-0.38, -0.2, -0.01, 0.22]}, "conductivity_mass_in_electron_masses": {"300 K": [0.75, 0.76, 0.85, 1.8], "600 K": [0.92, 0.93, 1.0, 2.1], "900 K": [1.3, 1.3, 1.5, 2.6]}, "seebeck_mass_in_electron_masses": {"300 K": [0.72, 0.72, 0.76, 0.98], "600 K": [0.79, 0.79, 0.83, 0.92], "900 K": [0.9, 0.91, 0.93, 1.0]}, "highest_power_factor_over_relaxation_time_1e10_W_per_m_K2_s": {"300 K": 3.4, "600 K": 8.6, "900 K": 12}, "doping_at_that_power_factor_per_cm3": {"300 K": 6e+19, "600 K": 1e+20, "900 K": 3e+20}, "seebeck_coefficient_at_that_power_factor_microvolt_per_K": {"300 K": -131, "600 K": -150, "900 K": -169}, "gap_of_these_bands_eV": 6.18}, "ground_state": {"method": "r²SCAN", "program": "dft", "energy_above_hull_meV_per_atom": 0, "magnetic_order": "none"}, "notes_on_the_results": {"notes": ["The bands are r²SCAN's, corrected by a fit to HSE06's own levels at 35 k-points. Near the edges the fit misses a point that is left out of it by about 6 meV, on average.", "The bands have a gap of 6.18 eV, against a gap of 4.94 eV in r²SCAN with spin–orbit coupling.", "Within 0.3 eV of their bottom, the conduction bands have minima at Γ (one valley).", "The sums count the calculated bands' states within 1.2 eV of the band edges, with BoltzTraP2's limit on the Fermi function's argument (fd._FD_XMAX) set to 60. For the second set, our script finds the mean squared velocity at each energy in bins of 0.005 meV, on up to eight randomly shifted k-meshes.", "BoltzTraP2 interpolated the bands from 399 k-points that symmetry leaves distinct, and misses further points near the edges by about 1 meV. The crystal's lattice planes lie up to 10.6 Å apart, so each k-point near a band edge was put on a line of 12 across the zone, at right angles to those planes. As a check, the sums were repeated with lines of half as many, and with a Fourier series that is smoother from one line to the next, each time with other random shifts. That changes the given tables of Seebeck coefficients and conductivities by 2% or less, with a coefficient's size taken as at least 86 μV/K and at most 500.", "The remaining notes are on the crystal's structure and ground state.", "Learned potentials relaxed some other structures of this formula and put them higher, and DFT didn't calculate them, so one may still be lower."]}, "run_times": {"this_property": ["r²SCAN+SOC single point with band energies, 7 runs (48 atoms, 18 k-points): from 32 s (bands at 4 k-points) to 97 s (bands at 34 k-points) on 16 vCPUs (AMD EPYC), summing to 8.6 min.", "Gaussian-process model of a hybrid's correction to the bands, 3 runs: 1 to 3 s each on 4 vCPUs (AMD EPYC), summing to 5 s.", "HSE06+SOC single point with band energies, 5 runs (48 atoms, 8 k-points, bands at 6 k-points, light settings): 13 min each on 8 vCPUs (AMD EPYC), summing to 65 min.", "r²SCAN+SOC single point with band energies, 9 runs (48 atoms, 18 k-points): from 2.3 min (bands at 33 k-points) to 7.9 min (bands at 32 k-points) on 16 vCPUs (Intel Xeon), summing to 40 min.", "BoltzTraP2, band interpolation and Boltzmann transport, 3 runs (48 atoms, 46 bands): from 33 s (399 irreducible k-points) to 38 s (252 irreducible k-points) on 4 vCPUs (AMD EPYC), summing to 1.8 min.", "BoltzTraP2, band interpolation and search for valleys (48 atoms, 46 bands, 116 irreducible k-points): 2 s on 4 vCPUs (AMD EPYC).", "Together these used 22 vCPU-hours."]}}